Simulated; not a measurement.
{"formula": "Lu2GeO5", "space_group": "P2_1/c", "property": "Bader charges", "method": {"name": "r²SCAN, with Bader's analysis of the density", "program": "our DFT code", "known_error": "In our tests on over 100 crystals, our DFT code's and VASP's mean charges of an element differed by 0.01 e in the median, and by about 0.3 e at most, in perchlorates, where our DFT code's match a calculation with all the electrons."}, "notes": ["Sites are numbered by element in the order of the structure's list, and are given only where an element's atoms differ by 0.05 e or more.", "A Bader charge is not an oxidation state: in a salt it's usually smaller, and in an alloy it also counts how the atoms share the space.", "Our own script averages the atoms' charges, and gives any maximum of the density on a bond between two like atoms of a non-metal or metalloid to those atoms.", "The remaining notes are on the crystal's structure and ground state.", "The gap in r²SCAN is typically 20 to 30% too narrow, by our tests."], "values": {"mean_charges_e": {"Lu": 2.24, "Ge": 2.44, "O": -1.38}, "charges_of_unlike_sites_e": {"O1": -1.4, "O2": -1.44, "O3": -1.38, "O4": -1.36, "O5": -1.34}, "mean_basin_volumes_Å3": {"Lu": 11.8, "Ge": 8.1, "O": 14.2}}, "structure": {"cell": {"a": 9.167, "b": 6.793, "c": 6.652, "beta": 98.05}, "sites": [["Lu", "4e", 0.0324, 0.1193, 0.2262], ["Lu", "4e", 0.3478, 0.1433, 0.9744], ["Ge", "4e", 0.3002, 0.6039, -0.0203], ["O", "4e", 0.1073, 0.648, 0.969], ["O", "4e", 0.1049, 0.1196, 0.9115], ["O", "4e", 0.281, 0.0672, 0.2734], ["O", "4e", 0.3632, 0.0744, 0.6583], ["O", "4e", 0.404, 0.6835, 0.4853]], "relaxed_in": "r²SCAN", "starting_structure": "a calculated one from the Open Quantum Materials Database"}, "ground_state": {"method": "r²SCAN", "program": "our DFT code", "energy_above_hull_meV_per_atom": 13, "magnetic_order": "none"}, "run_times": {"this_property": ["Our DFT code, r²SCAN single point with Bader charges (32 atoms, 96 k-points): 30 s on 16 vCPUs (AMD EPYC)."]}}